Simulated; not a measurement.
{"formula": "LaWN3", "space_group": "R3c", "property": "piezoelectric response", "method": {"name": "r²SCAN, from the Berry phases and stresses of strained cells, the Born charges and the vibrations at Γ, at 0 K", "program": "dft", "known_error": "In our tests of r²SCAN on three crystals like wurtzite, d₃₃ was 2 to 20% from the measured one, and a soft crystal's coefficients, or those whose electrons' and atoms' parts largely cancel, can be much further off."}, "notes": ["The coefficients are the independent ones of one domain, in Voigt's notation, with x along a and y in the plane of a and b. e is for a held strain, and d for a free crystal. Both change sign in the inverted crystal.", "The values leave out spin–orbit coupling.", "The remaining notes are on the crystal's structure and ground state.", "The gap in r²SCAN is typically 20 to 30% too narrow, by our tests."], "values": {"largest_longitudinal_e_C_per_m2": 7.5, "largest_longitudinal_d_pC_per_N": 169, "largest_shear_d_pC_per_N": 343, "size_of_hydrostatic_d_pC_per_N": 17.3, "largest_longitudinal_g_mV_m_per_N": 85.1, "largest_thickness_coupling_k2_percent": 32.6, "largest_shear_thickness_coupling_k2_percent": 58.2, "largest_clamped_film_e31f_C_per_m2": 13.0, "largest_harvesting_figure_GPa": 96.3, "e_C_per_m2": {"e15": -6.69, "e22": -1.22, "e31": -1.92, "e33": -4.44}, "d_pC_per_N": {"d15": -301, "d22": -82.2, "d31": -1.0, "d33": -15.4}, "elastic_constants_GPa": {"C11": 347, "C12": 165, "C13": 92.3, "C33": 277, "C44": 47.1, "C14": 45.6}}, "structure": {"cell": {"a": 5.681, "c": 13.925}, "sites": [["La", "6a", 0, 0, 0], ["W", "6a", 0, 0, 0.2479], ["N", "18b", 0.0006, 0.4511, 0.0186]], "relaxed_in": "r²SCAN", "starting_structure": "a calculated one from the Materials Project"}, "ground_state": {"method": "r²SCAN", "program": "dft", "energy_above_hull_meV_per_atom": 0, "magnetic_order": "none"}, "notes_on_the_results": {"notes": ["The longitudinal e is largest in size along (x, y, z) = (0.00, 0.77, 0.64), at −7.50 C/m². Of that, +0.40 comes from the electrons with the atoms held, and −7.90 from the atoms' shifts, to which the vibration at 257 cm⁻¹ (81% N and 17% W, by kinetic energy) gives −5.23.", "A plate's most nearly longitudinal thickness vibration has a coupling k² of up to 32.6%, with the plate's normal along (x, y, z) = (0.00, 0.70, 0.72). Along it, the static permittivity with the cell held is 62.2, and the stiffness against stretching is 204 GPa. A shear thickness vibration's k² is up to 58.2%, with the normal along (x, y, z) = (0.00, −1.00, 0.04). Its motion is along (x, y, z) = (0.00, 0.17, 0.99), with an e of 6.73 C/m² in size and a stiffness at zero field of 39.0 GPa. The static permittivity along that normal is 94.4.", "In a film that its substrate holds in the plane, the transverse coefficient e₃₁,f, which is the charge on its faces for a stretch in the plane, is up to 13.03 C/m² in size, with the film's normal along (x, y, z) = (0.00, 1.00, 0.00). With that normal, e₃₁,f is +13.03 C/m² for a stretch along (x, y, z) = (1.00, 0.00, 0.00), against +2.51 for one across that. Of the +13.03, −1.56 comes from the electrons with the atoms held, and +14.59 from the atoms' shifts, to which the vibration at 257 cm⁻¹ (81% N and 17% W, by kinetic energy) gives +13.11. The harvesting figure e₃₁,f²/ε is up to 96.3 GPa, with the normal along (x, y, z) = (0.47, 0.72, 0.50), where e₃₁,f is 10.70 C/m² in size and the film's relative permittivity is 134.", "In size, the largest longitudinal d is 169 pC/N, along (x, y, z) = (0.00, 0.88, 0.48). The largest voltage coefficient g of a plate with electrodes on its faces, which is d over the free crystal's permittivity, both along its normal, is 85.1 mV m/N, along (x, y, z) = (0.00, 0.60, 0.80). The largest shear coefficient of any cut is 343 pC/N in size, with the field along a, and the shear in a plane that contains the field. The hydrostatic coefficient, which is the polarisation that an equal pressure on all sides gives, is 17.3 pC/N in size. For a field along the polar axis, in whichever sense gives the larger result, the least of the three principal strain coefficients is 1.0 pC/N, so the crystal swells in every direction."]}, "run_times": {"this_property": ["r²SCAN DFPT Γ-point phonons, permittivity and Born charges with their ground state (10 atoms, 5×5×5 k-mesh, further k-points of its own for the field's response): 27 s on 16 vCPUs (AMD EPYC).", "r²SCAN single point with Berry-phase polarisation, 5 runs (10 atoms, 6×6×6 k-mesh): 13 to 20 s each on 4 vCPUs (AMD EPYC), summing to 88 s.", "Together these used 13 vCPU-minutes."]}}